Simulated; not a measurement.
{"formula": "SrFe3(CO3)4", "space_group": "R3", "property": "phonon spectrum", "method": {"name": "harmonic phonons by finite displacements in r²SCAN+U", "program": "Our DFT code for the forces and phonopy 4.13 for the interpolation, with our own scripts for the force constants and sums", "known_error": "In our tests of r²SCAN, 11 of 136 crystals with a measured structure had an imaginary mode, and in 7 crystals whose lowest mode was at 20i to 73i cm⁻¹, VASP's lay within 9 cm⁻¹ of it."}, "notes": ["The force constants are from frozen waves at 8 distinct wavevectors, on a superlattice that is at least 12 Å across.", "Its magnetic state has less symmetry than its space group, as has any distortion that comes with it, which can split modes, and where it makes two kinds of one named point, the softer is listed.", "The zone's boundary is listed only where a wave doubles the cell.", "The dispersion's lines are in the reciprocal axes of the conventional cell, and run from Γ up to the wave that doubles the primitive cell. A point with * is interpolated, which is least sure for the lowest branches, and can make a real mode imaginary. The moments make some equivalent directions unlike. Each line is only one of those, and its indices don't say which. Without the LO–TO splitting, its longitudinal modes may be too low at ζ = 0, and any interpolated point is less sure.", "A negative frequency is an imaginary one.", "Wavevectors q are in the reciprocal axes of the conventional cell. After ≡ comes the shortest equivalent one.", "The remaining notes are on the crystal's structure and ground state.", "In our tests on oxides, the gap in r²SCAN with a U missed measured ones by 0.5 eV on average, and was about as often too wide as too narrow.", "r²SCAN+U can choose the wrong magnetic order, or give one to a crystal that really has none.", "With a U, an order of the d orbitals can distort a crystal far more than it really does."], "caution": "Some of these results are doubtful; see the notes after them.", "values": {"has_imaginary_modes": true, "most_imaginary_frequency_cm-1": -191, "most_imaginary_at": "q = (0, 1/2, 1) ≡ (1/2, 1/2, 0)", "highest_frequency_cm-1": 1595, "optical_frequencies_at_gamma_cm-1": [67, 72, 74, 94, 94, 124, 134, 139, 140, 141, 149, 149, 167, 181, 190, 190, 205, 205, 224, 238, 238, 255, 255, 275, 302, 307, 307, 322, 324, 324, 348, 348, 367, 685, 685, 697, 700, 700, 720, 729, 729, 839, 849, 849, 855, 1088, 1100, 1100, 1111, 1373, 1374, 1402, 1402, 1407, 1480, 1504, 1504], "frequencies_at_zone_boundary_cm-1": {"q = (0, 1/2, 1) ≡ (1/2, 1/2, 0)": [-191, -72, 61, 76, 83, 101, 116, 121, 125, 136, 148, 153, 157, 163, 174, 186, 189, 201, 205, 212, 216, 218, 221, 237, 243, 251, 264, 286, 295, 302, 307, 321, 322, 345, 350, 372, 690, 694, 699, 699, 702, 720, 731, 734, 840, 849, 853, 856, 1092, 1102, 1104, 1107, 1244, 1343, 1384, 1418, 1465, 1476, 1517, 1591], "q = (0, 0, 3/2) ≡ (0, 1, 1/2)": [-189, -175, -168, 91, 109, 109, 112, 112, 127, 127, 141, 154, 154, 156, 180, 197, 197, 202, 202, 216, 226, 226, 235, 242, 255, 255, 255, 282, 282, 297, 310, 310, 314, 354, 354, 363, 692, 692, 694, 706, 706, 729, 733, 733, 844, 844, 852, 857, 1091, 1103, 1103, 1107, 1240, 1243, 1314, 1442, 1442, 1541, 1541, 1560], "q = (1/2, 0, 1/2)": [-56, 49, 62, 78, 88, 92, 101, 118, 127, 132, 144, 146, 160, 161, 169, 178, 183, 189, 192, 201, 211, 217, 228, 239, 246, 259, 274, 284, 300, 309, 322, 329, 336, 339, 354, 369, 689, 691, 696, 698, 702, 719, 728, 733, 844, 846, 852, 856, 1089, 1103, 1105, 1107, 1328, 1384, 1400, 1417, 1432, 1490, 1504, 1552]}, "dispersion_cm-1": {"(ζ, 0, 0)": {"ζ = 0": [0, 0, 0, 67, 72, 74, 93, 94, 124, 134, 139, 140, 141, 149, 149, 167, 181, 190, 190, 205, 205, 224, 238, 238, 255, 255, 275, 301, 307, 307, 322, 324, 325, 348, 348, 367, 685, 685, 697, 700, 700, 720, 729, 729, 839, 849, 849, 855, 1088, 1100, 1101, 1111, 1373, 1374, 1401, 1402, 1407, 1480, 1504, 1504], "ζ = 3/4*": [-141, -121, -37, 75, 93, 98, 109, 123, 130, 142, 146, 155, 160, 163, 181, 189, 190, 200, 201, 209, 217, 220, 225, 230, 240, 242, 254, 288, 290, 297, 311, 318, 329, 337, 361, 376, 688, 690, 694, 703, 705, 725, 731, 734, 840, 850, 851, 857, 1091, 1100, 1105, 1107, 1267, 1329, 1346, 1443, 1451, 1479, 1542, 1583], "ζ = 3/2": [-191, -72, 61, 76, 83, 101, 116, 121, 125, 136, 148, 153, 157, 163, 174, 186, 189, 201, 205, 212, 216, 218, 221, 237, 243, 251, 264, 286, 295, 302, 307, 321, 322, 345, 350, 372, 690, 694, 699, 699, 702, 720, 731, 734, 840, 849, 853, 856, 1092, 1102, 1104, 1107, 1244, 1343, 1384, 1418, 1465, 1476, 1517, 1591]}, "(ζ, ζ, 0)": {"ζ = 0": [0, 0, 0, 67, 72, 74, 93, 94, 124, 134, 139, 140, 141, 149, 149, 167, 181, 190, 190, 205, 205, 224, 238, 238, 255, 255, 275, 301, 307, 307, 322, 324, 325, 348, 348, 367, 685, 685, 697, 700, 700, 720, 729, 729, 839, 849, 849, 855, 1088, 1100, 1101, 1111, 1373, 1374, 1401, 1402, 1407, 1480, 1504, 1504], "ζ = 1/3*": [-142, -61, 55, 75, 80, 97, 107, 116, 129, 134, 143, 149, 159, 165, 174, 180, 188, 193, 204, 208, 216, 222, 224, 231, 244, 249, 262, 288, 295, 305, 311, 319, 328, 341, 351, 373, 690, 693, 696, 699, 701, 721, 729, 734, 840, 849, 852, 856, 1091, 1103, 1104, 1106, 1280, 1354, 1386, 1414, 1458, 1472, 1514, 1566], "ζ = 1/2": [-180, -81, 60, 76, 82, 101, 116, 121, 126, 136, 148, 153, 157, 163, 174, 186, 189, 200, 205, 213, 217, 218, 221, 237, 243, 251, 264, 286, 295, 302, 307, 321, 323, 345, 350, 372, 690, 694, 699, 699, 702, 720, 731, 734, 840, 849, 853, 856, 1092, 1102, 1104, 1107, 1246, 1342, 1384, 1418, 1465, 1476, 1517, 1592]}, "(0, 0, ζ)": {"ζ = 0": [0, 0, 0, 67, 72, 74, 93, 94, 124, 134, 139, 140, 141, 149, 149, 167, 181, 190, 190, 205, 205, 224, 238, 238, 255, 255, 275, 301, 307, 307, 322, 324, 325, 348, 348, 367, 685, 685, 697, 700, 700, 720, 729, 729, 839, 849, 849, 855, 1088, 1100, 1101, 1111, 1373, 1374, 1401, 1402, 1407, 1480, 1504, 1504], "ζ = 3/4*": [-102, -31, 77, 84, 103, 104, 105, 121, 136, 144, 146, 147, 152, 159, 171, 178, 193, 198, 199, 205, 215, 217, 219, 233, 238, 249, 252, 294, 295, 298, 318, 320, 332, 336, 372, 376, 684, 686, 693, 702, 706, 725, 729, 733, 842, 849, 852, 858, 1091, 1096, 1107, 1107, 1294, 1357, 1359, 1447, 1455, 1466, 1544, 1591], "ζ = 3/2": [-189, -175, -168, 91, 109, 109, 112, 112, 127, 127, 141, 154, 154, 156, 180, 197, 197, 202, 202, 216, 226, 226, 235, 242, 255, 255, 255, 282, 282, 297, 310, 310, 314, 354, 354, 363, 692, 692, 694, 706, 706, 729, 733, 733, 844, 844, 852, 857, 1091, 1103, 1103, 1107, 1240, 1243, 1314, 1442, 1442, 1541, 1541, 1560]}}, "density_of_states": {"bin_width_cm-1": 100, "percent_of_modes": [6, 21, 18, 12, 0, 0, 6, 7, 7, 0, 2, 5, 1, 4, 5, 3], "percent_imaginary": 3.3}, "mean_frequency_cm-1": null, "zero_point_energy_meV_per_atom": null, "vibrational_entropy_J_per_K_mol_atoms": null, "isochoric_heat_capacity_J_per_K_mol_atoms": null}, "structure": {"cell": {"a": 9.673, "c": 8.084}, "sites": [["Sr", "3a", 0, 0, 0], ["Fe", "9b", 0.008, 0.5469, 0.0236], ["C", "3a", 0, 0, 0.527], ["C", "9b", 0.1232, 0.3361, 0.8605], ["O", "9b", 0.0017, 0.1934, 0.206], ["O", "9b", 0.016, 0.5959, 0.5452], ["O", "9b", 0.1219, 0.4435, 0.5], ["O", "9b", 0.134, 0.1323, 0.5274]], "relaxed_in": "r²SCAN+U (U = 2.5 eV on Fe)", "starting_structure": "a calculated one from the Alexandria database"}, "ground_state": {"method": "r²SCAN+U", "program": "our DFT code", "energy_above_hull_meV_per_atom": 27, "magnetic_order": "antiferromagnetic"}, "notes_on_the_results": {"notes": ["No Born charges could be had, so the LO–TO splitting is left out near Γ, and the top of each band of modes may be too low. So may the highest frequency, and any gap between the bands may be too wide or not be real.", "There are imaginary modes at 7 of the 8 wavevectors that were calculated. The lowest calculated mode is 191i cm⁻¹ at q = (0, 1/2, 1) ≡ (1/2, 1/2, 0). It has 78% of its kinetic energy on O, 11% on C and 10% on Fe. O moves furthest. So the crystal would distort at 0 K, unless zero-point motion prevents it. Heat can make such a structure stable, which harmonic phonons can't show.", "The sums over the modes don't count as values, since they need every mode to be real. With every imaginary mode, which is 3.3% of all, taken as a real one of the same size, the sums over the zone give a mean frequency of 537 cm⁻¹, a zero-point energy of 100.0 meV per atom, and at 298 K an entropy of 18.3 and a heat capacity of 15.9 J/(K·mol of atoms). The lowest gap in the spectrum runs from 378 to 683 cm⁻¹.", "The forces are those of its calculated antiferromagnetic order at 0 K.", "Its d or f orbitals are ordered, and how its modes split depends on which of their states the search found.", "The remaining notes are on the crystal's structure and ground state.", "The crystal's relaxation began in space group R32 with 20 atoms in the primitive cell, and didn't keep that symmetry."]}, "run_times": {"this_property": ["Our DFT code, r²SCAN+U single point, 541 runs (spin-polarised): from 93 s (40 atoms, 64 k-points) to 14 min (80 atoms, 32 k-points) on 16 vCPUs, summing to 35 h.", "Our DFT code, PBEsol+U single point, 3 runs (40 atoms, spin-polarised): from 27 s (24 k-points) to 81 s (100 k-points) on 16 vCPUs (AMD EPYC), summing to 2.3 min.", "Our DFT code, PBEsol+U search for the lowest filling of the orbitals (40 atoms, 8 k-points, spin-polarised, light settings): 3.5 min on 4 vCPUs (AMD EPYC).", "Our DFT code, PBEsol+U relaxation (40 atoms, 24 k-points, spin-polarised, 6 steps): 62 s on 16 vCPUs (AMD EPYC).", "Our DFT code, PBEsol+U single point with band energies, 2 runs (40 atoms, 100 k-points, spin-polarised): 92 s (bands at 51 k-points) and 2.5 min (bands at 117 k-points) on 16 vCPUs (AMD EPYC).", "Our DFT code, PBEsol+U DFPT permittivity and Born charges with their ground state, with its SCF unconverged, 2 runs (40 atoms, 48 k-points, spin-polarised): 29 to 54 min each on 16 vCPUs (AMD EPYC).", "phonopy, phonon spectrum and thermal properties from given force constants (20 atoms): 2 s on 4 vCPUs (AMD EPYC).", "phonopy, phonon density of states from given force constants (20 atoms): 2 s on 4 vCPUs (AMD EPYC).", "phonopy, phonon dispersion from given force constants (20 atoms): 2 s on 4 vCPUs (AMD EPYC).", "Together these used 590 vCPU-hours."]}}